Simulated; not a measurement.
{"formula": "PdS2", "space_group": "Pbca", "property": "the formation energy and the cohesive energy", "method": {"name": "the RPA on formation and cohesion, starting from the crystal as relaxed in r²SCAN+rVV10", "program": "VASP 6.6.1", "as_run": ["VASP calculated the energy by the RPA, with exact exchange, on r²SCAN's orbitals, for the structure that r²SCAN+rVV10 relaxed, and moved no atom."], "by_quantity": ["formation energy, cohesive energy: RPA"], "in_general": "Exact exchange plus correlation in the random-phase approximation (RPA), on r²SCAN's orbitals, for the relaxed crystal, its elements and most free atoms, without vibrations. It takes metals and magnets. In our tests it missed 41 measured formation enthalpies by 0.05 eV per atom on average, and r²SCAN by 0.07. Twelve light insulators' cohesive energies were 0.1 to 0.4 eV per atom below the measurements in Goldzak et al. (2022). VASP gives the exchange and correlation energies. In a second check, our DFT code repeats them for the crystal and most elements, but no free atom. Our own scripts combine and extrapolate runs with several cutoffs, k-meshes, boxes and frozen cores.", "caveats": ["The error is judged from the changes with the k-mesh and from tests against a second program. The cohesive energy's error also has an allowance for the free atoms, which is largest, and partly a guess, for an open d shell. Both errors leave out the RPA's own error.", "The RPA's orbitals, r²SCAN's and not PBEsol's, were chosen here partly because they matched measured energies and volumes slightly better, in tests that may have included this crystal."]}, "notes": ["VASP calculated the energy by the RPA, with exact exchange, on r²SCAN's orbitals, for the structure that r²SCAN+rVV10 relaxed, and moved no atom.", "The error is judged from the changes with the k-mesh and from tests against a second program. The cohesive energy's error also has an allowance for the free atoms, which is largest, and partly a guess, for an open d shell. Both errors leave out the RPA's own error. Between two forms of one formula the elements cancel, which usually leaves an error of 0.01 to 0.025 eV per atom. The calculations went as far as 36 k-points for PdS₂."], "structure": {"cell": {"a": 5.479, "b": 5.562, "c": 7.512}, "sites": [["Pd", "4a", 0, 0, 0], ["S", "8c", 0.1049, 0.1104, 0.4175]], "relaxed_in": "r²SCAN+rVV10", "starting_structure": "a measured one from the Crystallography Open Database"}, "values": {"formation_energy_by_the_RPA_in_eV_per_atom": -0.3, "cohesive_energy_by_the_RPA_in_eV_per_atom": 3.32}, "notes_on_the_results": {"notes": ["Formation energy by the RPA: −0.30 ± 0.03 eV per atom, from fcc Pd (space group Fm-3m) and orthorhombic S₈ (space group Fddd), whose energies were found beforehand. That form of S is over our size limit for this set-up of the RPA, so its energy is taken as that of rhombohedral S₆ (space group R-3), less the 40 meV per atom by which r²SCAN+rVV10 puts that above it. Solid Pd and S are as r²SCAN+rVV10 relaxed them.", "r²SCAN+rVV10 itself gives a formation energy of −0.343 eV per atom.", "Cohesive energy by the RPA: 3.32 ± 0.06 eV per atom, from free atoms, without zero-point motion. For comparison, it gives 3.57 for fcc Pd and 2.73 for orthorhombic S₈, in eV per atom.", "r²SCAN+rVV10 itself gives a cohesive energy of 3.88 eV per atom. On the same structure as the RPA, exact exchange alone gives 0.8 eV per atom."], "on_the_method": {"uncertainty_of_the_calculation": {"formation energy": "0.03 eV per atom", "cohesive energy": "0.06 eV per atom"}}}, "run_times": {"this_calculation": ["Choice of k-meshes: 1 s on 4 vCPUs (AMD EPYC).", "VASP, r²SCAN ground state (12 atoms, 864 k-points): 6.8 min on 16 vCPUs (AMD EPYC).", "VASP, RPA@r²SCAN total energy with its ground state (12 atoms, 2×2×2 k-mesh, 460 eV cutoff, all bands, 307 eV response cutoff): 5.2 h on 32 vCPUs (Intel Xeon).", "VASP, RPA@r²SCAN total energy at reduced cutoffs with its ground state (12 atoms, 2×2×2 k-mesh, 380 eV cutoff, bands to 196 eV, 133 eV response cutoff): 20 min on 16 vCPUs (Intel Xeon).", "VASP, RPA@r²SCAN total energy at reduced cutoffs with its ground state, 2 runs (12 atoms, 380 eV cutoff, bands to 196 eV, 133 eV response cutoff): 27 min (18 k-points) and 69 min (36 k-points) on 32 vCPUs (AMD EPYC).", "Together these used 225 vCPU-hours."]}}